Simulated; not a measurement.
{"material": "amorphous Si₅₂C₄₀N₈ at 2.439 g/cm³", "family": "covalent amorphous films", "design": {"base": "Si", "second": "N", "second_percent": 8, "third": "C", "third_percent": 40, "fourth": null, "fourth_percent": 0, "packing": 93}, "nominal_atomic_percent": {"C": 40.0, "N": 8.0, "Si": 52.0}, "method": "One cell of this glass, which learned potentials quenched from the melt and DFT then relaxed. One cell's values scatter about the glass's. Springs hindered gas molecules from forming while it was hot, and where there is Si they also hinder any O from bonding to C or H. The density is an input. So fast a quench leaves far more dangling bonds than a real film has, and the composition may really crystallise or unmix. VASP then calculated the cells in r²SCAN+rVV10 at one k-point, without spin. A cell counts as relaxed if no force is over 0.15 eV/Å. A learned potential proposes how the ions follow a strain or a field, and directions in which it slides are pinned. That can leave one cell's modulus a fifth too high. The moduli are Voigt's averages, an upper bound. Neighbours are counted within 0.4 Å of the sum of their covalent radii but not across four-membered rings, and their means are over the atoms other than hydrogen. The mean bond length averages each kind of bond's median, and leaves out bonds to hydrogen. The formation energy is from the elements' crystals and molecules, whose runs had their own cutoff and k-meshes, with no correction. The electrons' responses are plain r²SCAN's. The spectrum is of independent electrons on a finer mesh, with the empty bands raised by HSE06's shift. The index is at 633 nm, from ε∞ in a finite field, with that spectrum's dispersion. A defect's absorption can pull a cell's index below √ε∞.", "check_against_measurements": {"summary": "Against measurements on deposited films, at their measured densities, this method's mean error, and its root-mean-square error in a change, were: Young's modulus 15% high and 31% (9 cases, and 4 with no value); index 31% high and 76% (10 cases, and 7 with no value); dielectric constant κ 4% low and 23% (13 cases, and 1 with no value). Over amorphous materials of all sorts, they were 1% high and 2% for 50 bond lengths, and 1% high and 13% for 53 coordination numbers. The index did no better than predicting no change. No formation energy or thermal conductivity was compared.", "properties": {"Young's modulus": {"bar": "missed, with an error in a change of 31%, against a bar of 22% and 143% for predicting no change", "least_change_taken_as_resolved": "37%"}, "dielectric constant κ": {"bar": "missed, with an error in a change of 23%, against a bar of 15% and 40% for predicting no change", "least_change_taken_as_resolved": "27%"}, "mean bond length": {"bar": "missed, with an error in a change of 2.7% among films, against a bar of 2% and 22% for predicting no change", "least_change_taken_as_resolved": "4%"}, "mean coordination number": {"bar": "missed, with an error in a change of 13% (15% among films), against a bar of 10% and 69% for predicting no change", "least_change_taken_as_resolved": "17%"}}, "failed": {"refractive index": "an error in a change of 76%, against a bar of 3.5% and 18% for predicting no change"}}, "atoms_in_the_cell": {"C": 40, "N": 8, "Si": 52}, "density_g_per_cm3": 2.439, "youngs_modulus_gpa": 205.886, "mean_coordination": 3.7, "mean_bond_length_angstrom": 1.938, "formation_energy_ev_per_atom": 0.093, "pressure_gpa": -10.604, "static_dielectric_constant": 11.097, "refractive_index": 2.673, "bulk_modulus_gpa": 96.574, "shear_modulus_gpa": 89.932, "electronic_dielectric_constant": 7.229, "hse06_gap_between_levels_at_gamma_ev": 1.149, "failures": [], "structure_from_the_learned_potential": {"cubic_cell_side_angstrom": 11.181, "positions_angstrom": {"C": [[2.873, 0.715, 0.055], [8.642, 8.106, 8.638], [3.439, 3.634, 1.655], [4.426, 1.469, 4.231], [6.647, 6.624, 6.516], [8.369, 4.796, 3.957], [0.752, 8.808, 7.476], [2.22, 3.497, 9.725], [0.579, 9.128, 4.322], [9.385, 4.772, 6.484], [10.159, 10.489, 9.835], [0.7, 3.109, 6.848], [3.506, 10.108, 8.497], [4.661, 4.68, 8.119], [9.366, 1.912, 8.037], [7.165, 0.674, 5.486], [10.331, 11.093, 6.542], [11.055, 8.046, 10.764], [2.665, 6.716, 2.931], [1.085, 5.715, 0.366], [3.94, 7.531, 6.964], [0.879, 6.273, 5.721], [1.924, 6.291, 8.984], [6.353, 9.545, 6.912], [4.015, 5.754, 0.028], [2.876, 8.491, 0.26], [7.401, 9.633, 11.037], [3.143, 4.233, 4.884], [6.373, 1.498, 8.308], [5.248, 8.168, 1.562], [1.372, 0.663, 8.425], [5.57, 7.739, 9.362], [6.138, 3.767, 5.6], [9.193, 5.588, 0.858], [9.295, 8.06, 5.781], [10.639, 7.107, 2.7], [7.771, 3.298, 10.306], [5.471, 5.408, 2.906], [3.029, 10.139, 2.8], [3.678, 2.292, 7.229]], "N": [[0.882, 0.927, 4.275], [7.769, 7.4, 3.072], [5.864, 11.089, 2.029], [0.238, 3.8, 4.157], [9.645, 2.133, 5.143], [4.803, 2.708, 10.347], [10.412, 4.374, 9.466], [2.636, 10.774, 5.823]], "Si": [[10.21, 3.597, 7.8], [7.524, 5.038, 5.9], [6.211, 3.339, 11.099], [10.664, 0.471, 8.394], [4.362, 3.865, 6.383], [10.196, 6.415, 6.1], [8.461, 10.94, 10.377], [6.184, 9.748, 1.158], [3.33, 2.878, 3.434], [10.332, 8.706, 9.145], [10.799, 9.301, 6.015], [2.571, 5.414, 1.354], [1.044, 2.395, 3.403], [6.071, 0.267, 7.009], [1.927, 7.223, 7.294], [3.365, 5.037, 9.444], [0.89, 4.82, 9.91], [7.903, 1.829, 9.194], [6.521, 10.055, 4.953], [5.01, 2.616, 8.581], [1.304, 4.396, 5.474], [10.422, 9.018, 2.874], [3.92, 5.753, 4.054], [10.724, 6.593, 0.867], [3.393, 8.336, 2.113], [4.974, 4.676, 1.273], [2.023, 10.301, 7.433], [1.596, 7.345, 10.586], [5.311, 6.403, 7.893], [8.824, 1.085, 6.263], [6.649, 4.128, 3.678], [7.789, 8.141, 7.016], [3.95, 0.811, 6.05], [9.092, 4.452, 10.682], [9.726, 3.798, 4.772], [3.209, 2.522, 11.159], [4.778, 8.943, 7.955], [2.345, 10.378, 0.886], [8.4, 8.672, 4.103], [6.215, 2.082, 4.66], [8.925, 6.108, 2.648], [4.745, 10.992, 3.282], [0.976, 7.227, 3.902], [11.167, 1.443, 5.688], [5.068, 7.202, 5.431], [1.825, 10.518, 4.269], [1.989, 2.432, 8.054], [11.129, 9.759, 0.368], [2.736, 0.086, 9.575], [6.062, 7.216, 2.965], [7.3, 8.346, 9.787], [4.525, 7.555, 11.027]]}}, "structure_relaxed_by_dft": {"cubic_cell_side_angstrom": 11.181, "positions_angstrom": {"C": [[2.862, 0.716, 0.057], [8.645, 8.084, 8.639], [3.433, 3.626, 1.649], [4.436, 1.46, 4.23], [6.646, 6.625, 6.509], [8.355, 4.809, 3.978], [0.77, 8.818, 7.483], [2.222, 3.492, 9.72], [0.578, 9.126, 4.324], [9.39, 4.769, 6.476], [10.174, 10.499, 9.85], [0.701, 3.115, 6.837], [3.535, 10.148, 8.489], [4.655, 4.677, 8.124], [9.358, 1.899, 8.029], [7.179, 0.653, 5.471], [10.342, 11.09, 6.553], [11.048, 8.045, 10.79], [2.658, 6.715, 2.935], [1.076, 5.707, 0.374], [3.93, 7.519, 6.965], [0.873, 6.281, 5.732], [1.906, 6.287, 8.992], [6.344, 9.542, 6.894], [4.012, 5.76, 0.027], [2.875, 8.496, 0.258], [7.38, 9.625, 11.025], [3.131, 4.223, 4.876], [6.37, 1.497, 8.309], [5.247, 8.175, 1.562], [1.384, 0.682, 8.406], [5.561, 7.73, 9.361], [6.125, 3.777, 5.575], [9.195, 5.573, 0.869], [9.295, 8.068, 5.778], [10.632, 7.102, 2.715], [7.787, 3.267, 10.342], [5.458, 5.407, 2.896], [3.034, 10.133, 2.808], [3.689, 2.295, 7.209]], "N": [[0.899, 0.948, 4.282], [7.766, 7.393, 3.064], [5.842, 11.122, 1.98], [0.226, 3.804, 4.149], [9.653, 2.123, 5.142], [4.803, 2.707, 10.35], [10.414, 4.351, 9.468], [2.636, 10.772, 5.814]], "Si": [[10.209, 3.585, 7.799], [7.523, 5.049, 5.872], [6.212, 3.32, 11.109], [10.68, 0.475, 8.406], [4.366, 3.87, 6.373], [10.183, 6.422, 6.086], [8.45, 10.929, 10.368], [6.153, 9.765, 1.136], [3.373, 2.88, 3.441], [10.33, 8.709, 9.167], [10.812, 9.301, 6.019], [2.571, 5.423, 1.35], [1.1, 2.434, 3.475], [6.083, 0.278, 7.007], [1.929, 7.227, 7.297], [3.355, 5.037, 9.459], [0.891, 4.82, 9.908], [7.896, 1.823, 9.194], [6.517, 10.069, 4.942], [5.014, 2.619, 8.577], [1.296, 4.411, 5.479], [10.421, 9.028, 2.874], [3.907, 5.75, 4.045], [10.72, 6.59, 0.869], [3.396, 8.332, 2.118], [4.965, 4.674, 1.252], [2.033, 10.315, 7.428], [1.59, 7.344, 10.591], [5.316, 6.401, 7.903], [8.828, 1.074, 6.264], [6.622, 4.126, 3.679], [7.782, 8.139, 7.004], [3.958, 0.803, 6.038], [9.098, 4.436, 10.69], [9.71, 3.79, 4.772], [3.193, 2.527, 11.154], [4.786, 8.939, 7.946], [2.366, 10.366, 0.905], [8.402, 8.674, 4.09], [6.229, 2.084, 4.645], [8.921, 6.097, 2.651], [4.766, 10.992, 3.279], [0.974, 7.228, 3.912], [11.179, 1.458, 5.719], [5.067, 7.194, 5.438], [1.834, 10.505, 4.263], [2.004, 2.447, 8.037], [11.139, 9.751, 0.422], [2.736, 0.1, 9.57], [6.055, 7.213, 2.954], [7.299, 8.324, 9.789], [4.52, 7.559, 11.026]]}}, "run_times": ["melt and quenches on learned NEPs in LAMMPS, and an anneal on PET-MAD-S 1.6, 6 runs (100 atoms): 2,176 to 3,932 s each on 4 vCPUs (AMD EPYC, Intel Xeon).", "r²SCAN+rVV10 relaxation in VASP, 6 runs (100 atoms): 337 to 972 s each on 16 vCPUs (AMD EPYC).", "r²SCAN response to a field in VASP, 4 runs (100 atoms): 668 to 1,720 s each on 16 vCPUs (AMD EPYC, Intel Xeon).", "r²SCAN response to a field in VASP (again, by damped steps, as the Born charges had missed their sum rule) (100 atoms): 4,449 s on 16 vCPUs (AMD EPYC).", "r²SCAN+rVV10 force constants in VASP, 4 runs (100 atoms): 529 to 720 s each on 16 vCPUs (AMD EPYC).", "r²SCAN+rVV10 elastic constants in VASP, 6 runs (100 atoms): 598 to 1,206 s each on 16 vCPUs (AMD EPYC, Intel Xeon).", "HSE06 levels in VASP, 4 runs (100 atoms): 91 to 117 s each on 16 vCPUs (AMD EPYC).", "r²SCAN optical spectrum in VASP, 4 runs (100 atoms): 465 to 512 s each on 16 vCPUs (AMD EPYC)."]}